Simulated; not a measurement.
{"formula": "RbTaO3", "space_group": "C2/m", "property": "infrared spectrum", "method": {"name": "r²SCAN, from the harmonic vibrations at Γ and the Born charges", "program": "dft", "known_error": "In our tests of r²SCAN on 200 measured infrared and Raman lines of 41 crystals, half of the frequencies were within 1.6% and nine in ten within 7%, soft ones worst, but no intensity was compared with a measurement."}, "notes": ["By symmetry, the optical modes are 16Ag + 14Bg, seen in Raman spectra alone; and 11Au + 16Bu, seen in infrared spectra alone.", "Only a few kinds of bond are examined in naming a mode's motion, so it may also stretch others.", "The lines are at their harmonic, transverse frequencies. Stability away from Γ wasn't calculated. Intensities are areas, averaged over directions and for a mole of the formula as it's written. A relative one has the largest as 100, and is null where symmetry forbids the line. Brackets give the direction of the field that is absorbed. Only the main shares of the kinetic energy are given.", "The values leave out spin–orbit coupling.", "The remaining notes are on the crystal's structure and ground state.", "In a wide-gap oxide of Ti, V, Nb, Ta, Mo or W, the gap in r²SCAN is typically 0 to 15% below the measured edge of absorption, by our tests."], "caution": "Some of these results are doubtful; see the notes after them.", "values": {"infrared_active_lines": 27, "strongest_line_cm-1": 251, "its_intensity_km_per_mol": 723, "total_intensity_km_per_mol": 5316, "highest_polar_longitudinal_frequency_cm-1": 881, "lines": [{"frequency_cm-1": 44, "symmetry": "Bg", "relative_intensity": null, "raman_active": true, "kinetic_energy": "Rb 71%, Ta 27%"}, {"frequency_cm-1": 51, "symmetry": "Bu (⊥ b)", "relative_intensity": 2, "raman_active": false, "kinetic_energy": "Rb 88%"}, {"frequency_cm-1": 59, "symmetry": "Bg", "relative_intensity": null, "raman_active": true, "kinetic_energy": "Rb 47%, Ta 45%"}, {"frequency_cm-1": 73, "symmetry": "Ag", "relative_intensity": null, "raman_active": true, "kinetic_energy": "Rb 88%"}, {"frequency_cm-1": 73, "symmetry": "Au (∥ b)", "relative_intensity": 0, "raman_active": false, "kinetic_energy": "Rb 84%"}, {"frequency_cm-1": 81, "symmetry": "Bg", "relative_intensity": null, "raman_active": true, "kinetic_energy": "Rb 69%, Ta 22%"}, {"frequency_cm-1": 89, "symmetry": "Ag", "relative_intensity": null, "raman_active": true, "kinetic_energy": "Rb 93%"}, {"frequency_cm-1": 89, "symmetry": "Bu (⊥ b)", "relative_intensity": 2, "raman_active": false, "kinetic_energy": "Rb 83%"}, {"frequency_cm-1": 98, "symmetry": "Ag", "relative_intensity": null, "raman_active": true, "kinetic_energy": "Rb 49%, Ta 43%"}, {"frequency_cm-1": 101, "symmetry": "Bg", "relative_intensity": null, "raman_active": true, "kinetic_energy": "Rb 78%, Ta 19%"}, {"frequency_cm-1": 107, "symmetry": "Bu (⊥ b)", "relative_intensity": 4, "raman_active": false, "kinetic_energy": "Rb 79%"}, {"frequency_cm-1": 108, "symmetry": "Au (∥ b)", "relative_intensity": 1, "raman_active": false, "kinetic_energy": "Rb 85%"}, {"frequency_cm-1": 113, "symmetry": "Ag", "relative_intensity": null, "raman_active": true, "kinetic_energy": "Ta 59%, Rb 31%"}, {"frequency_cm-1": 117, "symmetry": "Bu (⊥ b)", "relative_intensity": 2, "raman_active": false, "kinetic_energy": "Rb 83%"}, {"frequency_cm-1": 134, "symmetry": "Bg", "relative_intensity": null, "raman_active": true, "kinetic_energy": "Ta 44%, O 44%"}, {"frequency_cm-1": 141, "symmetry": "Ag", "relative_intensity": null, "raman_active": true, "kinetic_energy": "Ta 44%, Rb 37%, O 19%"}, {"frequency_cm-1": 151, "symmetry": "Bu (⊥ b)", "relative_intensity": 0, "raman_active": false, "kinetic_energy": "Ta 77%"}, {"frequency_cm-1": 154, "symmetry": "Bg", "relative_intensity": null, "raman_active": true, "kinetic_energy": "O 62%, Ta 24%"}, {"frequency_cm-1": 183, "symmetry": "Au (∥ b)", "relative_intensity": 8, "raman_active": false, "kinetic_energy": "O 67%, Ta 31%"}, {"frequency_cm-1": 184, "symmetry": "Bu (⊥ b)", "relative_intensity": 24, "raman_active": false, "kinetic_energy": "O 63%, Ta 36%"}, {"frequency_cm-1": 197, "symmetry": "Bg", "relative_intensity": null, "raman_active": true, "kinetic_energy": "Ta 64%, O 33%"}, {"frequency_cm-1": 198, "symmetry": "Ag", "relative_intensity": null, "raman_active": true, "kinetic_energy": "O 78%, Ta 21%"}, {"frequency_cm-1": 202, "symmetry": "Bu (⊥ b)", "relative_intensity": 65, "raman_active": false, "kinetic_energy": "O 81%, Ta 18%"}, {"frequency_cm-1": 207, "symmetry": "Bg", "relative_intensity": null, "raman_active": true, "kinetic_energy": "O 80%, Ta 16%"}, {"frequency_cm-1": 209, "symmetry": "Au (∥ b)", "relative_intensity": 3, "raman_active": false, "kinetic_energy": "Ta 60%, O 39%"}, {"frequency_cm-1": 228, "symmetry": "Ag", "relative_intensity": null, "raman_active": true, "kinetic_energy": "Ta 57%, O 42%"}, {"frequency_cm-1": 234, "symmetry": "Au (∥ b)", "relative_intensity": 0, "raman_active": false, "kinetic_energy": "O 98%"}, {"frequency_cm-1": 251, "symmetry": "Au (∥ b)", "relative_intensity": 100, "raman_active": false, "kinetic_energy": "O 86%"}, {"frequency_cm-1": 256, "symmetry": "Bu (⊥ b)", "relative_intensity": 13, "raman_active": false, "kinetic_energy": "Ta 56%, O 43%"}, {"frequency_cm-1": 259, "symmetry": "Bg", "relative_intensity": null, "raman_active": true, "kinetic_energy": "O 81%, Ta 19%"}, {"frequency_cm-1": 297, "symmetry": "Au (∥ b)", "relative_intensity": 37, "raman_active": false, "kinetic_energy": "O 91%"}, {"frequency_cm-1": 300, "symmetry": "Bu (⊥ b)", "relative_intensity": 37, "raman_active": false, "kinetic_energy": "O 91%"}, {"frequency_cm-1": 301, "symmetry": "Ag", "relative_intensity": null, "raman_active": true, "kinetic_energy": "O 83%, Ta 17%"}, {"frequency_cm-1": 307, "symmetry": "Bg", "relative_intensity": null, "raman_active": true, "kinetic_energy": "O 95%"}, {"frequency_cm-1": 310, "symmetry": "Ag", "relative_intensity": null, "raman_active": true, "kinetic_energy": "O 75%, Ta 24%"}, {"frequency_cm-1": 338, "symmetry": "Bu (⊥ b)", "relative_intensity": 8, "raman_active": false, "kinetic_energy": "O 97%"}, {"frequency_cm-1": 360, "symmetry": "Ag", "relative_intensity": null, "raman_active": true, "kinetic_energy": "O 94%"}, {"frequency_cm-1": 383, "symmetry": "Ag", "relative_intensity": null, "raman_active": true, "kinetic_energy": "O 99%"}, {"frequency_cm-1": 385, "symmetry": "Bu (⊥ b)", "relative_intensity": 16, "raman_active": false, "kinetic_energy": "O 86%"}, {"frequency_cm-1": 430, "symmetry": "Au (∥ b)", "relative_intensity": 65, "raman_active": false, "kinetic_energy": "O 98%", "motion": "stretches Ta–O"}, {"frequency_cm-1": 432, "symmetry": "Bg", "relative_intensity": null, "raman_active": true, "kinetic_energy": "O 91%", "motion": "stretches Ta–O"}, {"frequency_cm-1": 482, "symmetry": "Bu (⊥ b)", "relative_intensity": 37, "raman_active": false, "kinetic_energy": "O 90%", "motion": "stretches Ta–O"}, {"frequency_cm-1": 490, "symmetry": "Bg", "relative_intensity": null, "raman_active": true, "kinetic_energy": "O 97%", "motion": "stretches Ta–O"}, {"frequency_cm-1": 517, "symmetry": "Bu (⊥ b)", "relative_intensity": 86, "raman_active": false, "kinetic_energy": "O 98%", "motion": "stretches Ta–O"}, {"frequency_cm-1": 533, "symmetry": "Ag", "relative_intensity": null, "raman_active": true, "kinetic_energy": "O 97%", "motion": "stretches Ta–O"}, {"frequency_cm-1": 554, "symmetry": "Au (∥ b)", "relative_intensity": 75, "raman_active": false, "kinetic_energy": "O 99%", "motion": "stretches Ta–O"}, {"frequency_cm-1": 563, "symmetry": "Ag", "relative_intensity": null, "raman_active": true, "kinetic_energy": "O 99%", "motion": "stretches Ta–O"}, {"frequency_cm-1": 565, "symmetry": "Au (∥ b)", "relative_intensity": 1, "raman_active": false, "kinetic_energy": "O 98%", "motion": "stretches Ta–O"}, {"frequency_cm-1": 570, "symmetry": "Bu (⊥ b)", "relative_intensity": 30, "raman_active": false, "kinetic_energy": "O 96%", "motion": "stretches Ta–O"}, {"frequency_cm-1": 573, "symmetry": "Bg", "relative_intensity": null, "raman_active": true, "kinetic_energy": "O 97%", "motion": "stretches Ta–O"}, {"frequency_cm-1": 609, "symmetry": "Bg", "relative_intensity": null, "raman_active": true, "kinetic_energy": "O 98%", "motion": "stretches Ta–O"}, {"frequency_cm-1": 610, "symmetry": "Ag", "relative_intensity": null, "raman_active": true, "kinetic_energy": "O 99%", "motion": "stretches Ta–O"}, {"frequency_cm-1": 736, "symmetry": "Bu (⊥ b)", "relative_intensity": 88, "raman_active": false, "kinetic_energy": "O 92%", "motion": "stretches Ta–O"}, {"frequency_cm-1": 812, "symmetry": "Ag", "relative_intensity": null, "raman_active": true, "kinetic_energy": "O 92%", "motion": "stretches Ta–O"}, {"frequency_cm-1": 816, "symmetry": "Au (∥ b)", "relative_intensity": 15, "raman_active": false, "kinetic_energy": "O 100%", "motion": "stretches Ta–O"}, {"frequency_cm-1": 857, "symmetry": "Bu (⊥ b)", "relative_intensity": 15, "raman_active": false, "kinetic_energy": "O 98%", "motion": "stretches Ta–O"}, {"frequency_cm-1": 876, "symmetry": "Ag", "relative_intensity": null, "raman_active": true, "kinetic_energy": "O 100%", "motion": "stretches Ta–O"}]}, "structure": {"cell": {"a": 9.614, "b": 8.52, "c": 8.169, "beta": 95.06}, "sites": [["Rb", "4g", 0, 0.234, 0], ["Rb", "4i", 0.3382, 0, 0.2608], ["Ta", "4h", 0, 0.1894, 0.5], ["Ta", "4i", 0.2604, 0, 0.6959], ["O", "4i", 0.1227, 0, 0.448], ["O", "4i", 0.3315, 0, 0.909], ["O", "8j", 0.1135, 0.34, 0.3977], ["O", "8j", 0.1197, 0.1672, 0.7111]], "relaxed_in": "r²SCAN", "starting_structure": "a measured one from the Crystallography Open Database"}, "ground_state": {"method": "r²SCAN", "program": "dft", "energy_above_hull_meV_per_atom": 0, "magnetic_order": "none"}, "notes_on_the_results": {"notes": ["The second strongest line, at 736 cm⁻¹, is 88% as strong as the strongest, so a small error could make them change places.", "The Born charges, as means over directions and each element's atoms, are 1.31 for Rb, 5.99 for Ta and −2.43 for O. A line's dipole needn't follow from the mean Born charges, since their principal values run from 1.12 to 1.74 for Rb, from 4.05 to 7.45 for Ta and from −5.84 to −0.87 for O."]}, "run_times": {"this_property": ["r²SCAN DFPT Γ-point phonons, permittivity and Born charges with their ground state (20 atoms, 32 k-points, further k-points of its own for the field's response): 31 s on 16 vCPUs (AMD EPYC)."]}}